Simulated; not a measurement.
{"formula": "Ta4Nb2C3P3", "space_group": "C2/c", "property": "electric field gradients and quadrupole couplings", "method": {"name": "r²SCAN", "program": "dft", "known_error": "In our tests on 74 crystals, 83 quadrupole couplings of various elements lay typically 10% from the measured ones, and within 25% four times in five, though small ones can be far off."}, "notes": ["The gradients are for atoms at rest. Vzz is the tensor's principal value of largest size. A coupling is the size of eQVzz/h, for the isotope's tabulated quadrupole moment Q (Stone, IAEA, INDC(NDS)-0833, 2021). A site's number counts its element's sites in the structure's order.", "Spin–orbit coupling is left out, which can move the gradients at and beside Ta. In our tests it moved some heavy elements' by next to nothing, and Bi's in Bi₂Se₃ by over half."], "values": {"sites": {"Ta1": {"Vzz_1e21_V_per_m2": -2.12, "asymmetry": 0.2, "isotope": "181Ta", "quadrupole_coupling_size_MHz": 163, "highest_NQR_line_MHz": 34.8}, "Ta2": {"Vzz_1e21_V_per_m2": -2.02, "asymmetry": 0.19, "isotope": "181Ta", "quadrupole_coupling_size_MHz": 155, "highest_NQR_line_MHz": 33.0}, "Nb": {"Vzz_1e21_V_per_m2": -0.83, "asymmetry": 0.05, "Vzz_axis": "towards a neighbouring C", "isotope": "93Nb", "quadrupole_coupling_size_MHz": 6.46, "highest_NQR_line_MHz": 1.08}, "C1": {"Vzz_1e21_V_per_m2": 0.38, "asymmetry": 0.13}, "C2": {"Vzz_1e21_V_per_m2": 0.33, "asymmetry": 0.13}, "P1": {"Vzz_1e21_V_per_m2": -0.87, "asymmetry": 0.18}, "P2": {"Vzz_1e21_V_per_m2": -0.84, "asymmetry": 0.18}}}, "structure": {"cell": {"a": 9.901, "b": 5.716, "c": 11.947, "beta": 106.03}, "sites": [["Ta", "8f", 0.1164, 0.0868, 0.0994], ["Ta", "8f", 0.2187, 0.0816, 0.4005], ["Nb", "8f", 0.0483, 0.4186, 0.9006], ["C", "4c", 0.25, 0.25, 0], ["C", "8f", 0.0855, 0.2435, 0.5], ["P", "4e", 0, 0.9166, 0.25], ["P", "8f", 0.1668, 0.4167, 0.2505]], "relaxed_in": "r²SCAN", "starting_structure": "a calculated one from the Open Quantum Materials Database"}, "ground_state": {"method": "r²SCAN", "program": "dft", "energy_above_hull_meV_per_atom": 26, "magnetic_order": "none"}, "notes_on_the_results": {"notes": ["Among the atoms of Nb, Vzz lies along 2 different directions.", "By Löwdin's projections, Nb's d orbitals hold 4.21 electrons, and dxy + dx²−y² − (dxz + dyz)/2 − dz² is −0.01, with z along the axis of Vzz. These counts move charge from anions to cations, so they compare only between sites with like neighbours, and to about 0.03 electron. A positive imbalance makes Vzz more positive, but uneven p orbitals, which aren't counted, often outweigh it.", "At Ta1, Ta2, C1, C2, P1 and P2, a coarser mesh of k-points may change the gradient by up to a quarter, or by 0.04 × 10²¹ V/m² where it is small."]}, "run_times": {"this_property": ["r²SCAN single point with electric field gradients, 2 runs (24 atoms): 28 s (288 k-points) and 61 s (605 k-points) on 16 vCPUs (Intel Xeon).", "r²SCAN single point (24 atoms, 288 k-points): 75 s on 16 vCPUs (Intel Xeon).", "Together these used 44 vCPU-minutes."]}}